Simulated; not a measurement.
{"formula": "Mg6IrZn", "space_group": "I4/mmm", "property": "electric field gradients and quadrupole couplings", "method": {"name": "r²SCAN", "program": "dft", "known_error": "These runs use's own PAW data, which differ from the ground state's."}, "notes": ["The gradients are for atoms at rest. Vzz is the tensor's principal value of largest size. A coupling is the size of eQVzz/h, for the isotope's tabulated quadrupole moment Q (Stone, IAEA, INDC(NDS)-0833, 2021). A site's number counts its element's sites in the structure's order.", "Spin–orbit coupling is left out, which can move the gradients at and beside Ir. In our tests it moved some heavy elements' by next to nothing, and Bi's in Bi₂Se₃ by over half."], "caution": "Some of these results are doubtful; see the notes after them.", "structure": {"cell": {"a": 4.526, "c": 14.634}, "sites": [["Mg", "4e", 0, 0, 0.2438], ["Mg", "8g", 0, 0.5, 0.1039], ["Ir", "2a", 0, 0, 0], ["Zn", "2b", 0, 0, 0.5]], "relaxed_in": "r²SCAN", "starting_structure": "a calculated one from the Alexandria database"}, "values": {"sites": {"Mg1": {"Vzz_1e21_V_per_m2": 0.2, "asymmetry": 0.0, "isotope": "25Mg", "quadrupole_coupling_size_MHz": 0.985, "highest_NQR_line_MHz": 0.296}, "Mg2": {"Vzz_1e21_V_per_m2": -1.42, "asymmetry": 0.11, "isotope": "25Mg", "quadrupole_coupling_size_MHz": 6.84, "highest_NQR_line_MHz": 2.05}, "Ir": {"Vzz_1e21_V_per_m2": -6.27, "asymmetry": 0.0, "Vzz_axis": "along c", "isotope": "191Ir", "quadrupole_coupling_size_MHz": 124, "highest_NQR_line_MHz": 61.8}, "Zn": {"Vzz_1e21_V_per_m2": 3.09, "asymmetry": 0.0, "isotope": "67Zn", "quadrupole_coupling_size_MHz": 9.11, "highest_NQR_line_MHz": 2.73}}}, "ground_state": {"method": "r²SCAN", "program": "dft", "energy_above_hull_meV_per_atom": 78, "magnetic_order": "none"}, "notes_on_the_results": {"notes": ["By Löwdin's projections in the DFT code, Ir's d orbitals hold 8.79 electrons, and dxy + dx²−y² − (dxz + dyz)/2 − dz² is −0.04, with z along the axis of Vzz. These counts move charge from anions to cations, so they compare only between sites with like neighbours, and to about 0.03 electron. A positive imbalance makes Vzz more positive, but uneven p orbitals, which aren't counted, often outweigh it.", "The gradient at Ir is less sure than the known error says.", "At Mg1, Mg2 and Zn, a coarser mesh of k-points may change the gradient by up to a quarter, or by 0.04 × 10²¹ V/m² where it is small."]}, "run_times": {"this_property": ["r²SCAN single point with electric field gradients (8 atoms, 2,700 k-points): 81 s on 4 vCPUs (Intel Xeon).", "r²SCAN single point with electric field gradients on a coarser k-mesh as a check (8 atoms, 1,200 k-points): 26 s on 4 vCPUs (Intel Xeon).", "r²SCAN single point (8 atoms, 576 k-points): 20 s on 4 vCPUs (Intel Xeon).", "Together these used 8.5 vCPU-minutes."]}}